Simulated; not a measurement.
{"formula": "CaV2O4", "space_group": "P2_1/c", "property": "a calculation that gave no result", "of": {"calculation": "a slab", "settings": {"faces": 3, "most_electrons": 3000, "hybrid_electrons": 1650, "states": true, "thickness": 12, "hybrid": true}, "face": "(0 1 1)", "cut": "2 of 2"}, "method": {"name": "a slab, for the crystal as relaxed in r²SCAN+U (U = 1 eV on V)", "program": "dft"}, "notes": ["The remaining notes are on the crystal's structure and ground state.", "In our tests on oxides, the gap in r²SCAN with a U missed measured ones by 0.5 eV on average, and was about as often too wide as too narrow.", "r²SCAN+U can choose the wrong magnetic order, or give one to a crystal that really has none.", "With a U, an order of the d orbitals can distort a crystal far more than it really does."], "structure": {"cell": {"a": 3.021, "b": 10.671, "c": 9.198, "beta": 90.84}, "sites": [["Ca", "4e", 0.2404, 0.154, 0.244], ["V", "4e", 0.2499, 0.1118, 0.5664], ["V", "4e", 0.2563, 0.6048, 0.581], ["O", "4e", 0.2225, 0.2188, 0.9782], ["O", "4e", 0.2484, 0.5725, 0.0819], ["O", "4e", 0.2583, 0.5253, 0.3835], ["O", "4e", 0.271, 0.6632, 0.7907]], "relaxed_in": "r²SCAN+U (U = 1 eV on V)", "starting_structure": "a measured one from the Crystallography Open Database"}, "ground_state": {"method": "r²SCAN+U", "program": "dft", "energy_above_hull_meV_per_atom": 0, "magnetic_order": "antiferromagnetic"}, "notes_on_the_results": {"notes": ["The slab of (0 1 1) gave no values. A run needed more time or memory than it was given.", "The remaining notes are on the crystal's structure and ground state.", "The crystal's relaxation began in space group Pnma with 28 atoms in the primitive cell, and didn't keep that symmetry."]}, "run_times": {"this_calculation": ["The learned potential PET-OMat, first guess at the structure, which DFT may not use (56 atoms): 10 s on 4 vCPUs (AMD EPYC).", "The learned potential PET-OMat, screening and relaxations of candidate slabs, 6 runs: from 8 s (at most 96 atoms) to 5.1 min (at most 200 atoms, 6 faces) on 16 vCPUs, summing to 10 min.", "r²SCAN+U relaxation in a fixed cell, 5 runs (56 atoms, spin-polarised): from 9.7 min (6 k-points, cell with vacuum, 8 steps) to 52 min (80 k-points, 7 steps) on 16 vCPUs (AMD EPYC), summing to 2.2 h.", "r²SCAN+U relaxation in a fixed cell, 3 runs (spin-polarised, cell with vacuum): from 55 min (112 atoms, 12 k-points, 8 steps) to 6.3 h (168 atoms, 12 k-points, 9 steps) on 32 vCPUs, summing to 11 h.", "r²SCAN+U single point, 7 runs (spin-polarised): from 47 s (56 atoms, 36 k-points) to 13 min (112 atoms, 6 k-points, cell with vacuum) on 16 vCPUs (AMD EPYC), summing to 28 min.", "r²SCAN+U single point, 3 runs (spin-polarised, cell with vacuum): from 19 min (112 atoms, 20 k-points) to 68 min (168 atoms, 15 k-points) on 32 vCPUs, summing to 1.8 h.", "r²SCAN+U single point with band energies (112 atoms, 20 k-points, bands at 17 k-points, spin-polarised, cell with vacuum): 38 min on 32 vCPUs (Intel Xeon).", "r²SCAN+U single point with band energies (56 atoms, 12 k-points, bands at 1 k-point, spin-polarised): 38 s on 16 vCPUs (AMD EPYC).", "HSE06 single point with band energies (56 atoms, 12 k-points, bands at 3 k-points, spin-polarised): 11 min on 32 vCPUs (AMD EPYC).", "HSE06 single point, with its SCF unconverged (56 atoms, 6 k-points, spin-polarised, cell with vacuum): 10 min on 16 vCPUs (AMD EPYC).", "HSE06 single point, with its SCF unconverged, 2 runs (112 atoms, 6 k-points, spin-polarised, cell with vacuum): 44 to 49 min each on 32 vCPUs (AMD EPYC).", "HSE06 single point (56 atoms, 6 k-points, spin-polarised, cell with vacuum): 2.3 h on 16 vCPUs (Intel Xeon).", "r²SCAN+U relaxation in a fixed cell, with its SCF unconverged (112 atoms, 6 k-points, spin-polarised, cell with vacuum): 33 min on 16 vCPUs (AMD EPYC).", "r²SCAN+U single point with band energies, out of memory (168 atoms, 15 k-points, bands at 17 k-points, spin-polarised, cell with vacuum): 63 min on 32 vCPUs (Intel Xeon).", "r²SCAN+U single point, with its SCF unconverged, 4 runs (168 atoms, 8 k-points, spin-polarised, cell with vacuum): 52 min to 3.4 h each on 32 vCPUs (AMD EPYC), summing to 9.1 h.", "r²SCAN+U single point, out of memory, 2 runs (168 atoms, 8 k-points, spin-polarised, cell with vacuum): 26 to 27 s each on 32 vCPUs (AMD EPYC).", "Together these used 917 vCPU-hours."]}}